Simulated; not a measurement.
{"formula": "Li2NbI6", "space_group": "R-3", "property": "band gap", "method": {"name": "HSE06, without phonons or spin–orbit coupling", "program": "dft", "known_error": "In our one test on a magnet of a 4d or 5d metal HSE06's gap was about 2 eV wider than the measured one, and in 44 magnetic insulators of 3d metals it missed by 0.7 eV on average."}, "notes": ["The least direct gap is taken within one spin.", "Spin–orbit coupling, which is left out, may narrow this gap.", "In our tests on 207 iodides, it took 0.2 eV off the gap in the median, and up to 0.5.", "HSE06's band edges were sought on its k-mesh, at points where the ground state's bands lie at or near their edges, and where its own levels pointed to a narrower gap. So a place that symmetry doesn't fix is usually taken from those bands, and is only rough.", "An atomic sphere holds only a third to three quarters of a 4d or 5d ion's spin.", "Coordinates of k are in the reciprocal axes of the conventional cell.", "The remaining notes are on the crystal's structure and ground state.", "r²SCAN+rVV10 can choose the wrong magnetic order, or give one to a crystal that really has none."], "caution": "The crystal's structure or ground state is in some doubt; see the notes after the results.", "structure": {"cell": {"a": 7.153, "c": 20.071}, "sites": [["Li", "6c", 0, 0, 0.3324], ["Nb", "3a", 0, 0, 0], ["I", "18f", 0.0022, 0.3204, 0.082]], "relaxed_in": "r²SCAN+rVV10", "starting_structure": "a calculated one, made by putting other elements into a structure from the Materials Project or the Crystallography Open Database and relaxing it with the learned potential PET-OMat"}, "values": {"band_gap_eV": 1.04, "gap_type": "indirect", "valence_top_at": "near k = (0.1, 0.45, 0.14)", "conduction_bottom_at": "Γ", "least_direct_gap_eV": 1.1, "least_direct_gap_at": "near k = (0.06, 0.45, 0.1)", "band_gap_with_spin_orbit_eV": null, "sizes_of_the_largest_moments_within_atomic_spheres_μB": {"Nb": 0.79}}, "ground_state": {"method": "r²SCAN+rVV10", "program": "dft", "energy_above_hull_meV_per_atom": 11, "band_gap_eV": 0.19, "band_gap_with_spin_orbit_eV": 0.18, "magnetic_order": "ferromagnetic"}, "notes_on_the_results": {"notes": ["Both edges belong to the majority spin.", "HSE06 with spin–orbit coupling isn't set up here for magnets. The change that the coupling makes in r²SCAN+rVV10 would leave a gap of 1.03 eV, but what it does to this partly filled shell there needn't hold in HSE06.", "The remaining notes are on the crystal's structure and ground state.", "A distortion to a lower symmetry strains the crystal by up to 0.5% and shifts atoms by up to 0.03 Å, which is averaged out in the structure that is given."]}, "run_times": {"this_property": ["HSE06 single point with band energies, 5 runs (9 atoms, 3×3×3 k-mesh, spin-polarised): from 40 s (bands at 7 k-points) to 2.9 min (bands at 15 k-points) on 16 vCPUs, summing to 11 min."]}}